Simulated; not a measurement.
{"formula": "LiNiSi4O10", "space_group": "P2/c", "property": "orbital make-up of the electronic states", "method": {"name": "r²SCAN+U (U = 2.4 eV on Ni), with Löwdin's projections of the states", "program": "our DFT code", "known_error": "In our tests on eleven compounds of Cr to Ni, VASP's U, which acts on other orbitals than our DFT code's, gave the d states 1 to 9 points more of the valence edge, in one made the lowest empty state another band's, and moved the d states' centre up by up to 0.4 eV and the anion's p down by up to 0.6 in the five where those were compared, while another choice of orbitals often changes a share by 10 to 60% of itself."}, "notes": ["Our DFT code projects the states on free atoms' orbitals, made orthogonal by Löwdin's method, and our own script averages over energy, so counts and shares are approximate.", "A shell's centre is the mean energy of the middle 80% of its filled states, over all its element's atoms, and its marks are the means around their 10% and 90% points. Its count includes its share of the bonds, so a formally empty shell has one too.", "What a shell has below the lowest energy that is counted, as in the 2s bands of N, O and F, is left out, so its count can be short.", "Energies are from the valence-band top, and states are counted down to −12 eV. A shell may have gaps between its marks, so its centre is a mean and needn't be a level. Weight in a distant band can pull a mark far out, and the centre too.", "The U lowers the filled states of the shell that it acts on and raises the empty ones, so these figures depend on its size.", "The shares of the highest filled and the lowest empty state are means over any states that are degenerate with them. Those within 0.3 eV can differ, since a flatter band nearby can outweigh that state.", "The rest of the states lies in shells that aren't named, such as most elements' outer s, or in no orbital, as between the atoms. Most metals' empty p shells aren't projected on, so their neighbours' counts and shares take in part of that weight.", "The remaining notes are on the crystal's structure and ground state.", "In our tests on oxides, the gap in r²SCAN with a U missed measured ones by 0.5 eV on average, and was about as often too wide as too narrow.", "r²SCAN+U can choose the wrong magnetic order, or give one to a crystal that really has none."], "caution": "The crystal's structure or ground state is in some doubt; see the notes after the results.", "structure": {"cell": {"a": 7.707, "b": 5.189, "c": 11.86, "beta": 112.17}, "sites": [["Li", "2e", 0, 0.2609, 0.25], ["Ni", "2e", 0, 0.761, 0.25], ["Si", "4g", 0.2924, 0.0551, 0.6464], ["Si", "4g", 0.2928, 0.4502, 0.9977], ["O", "2b", 0.5, 0.5, 0], ["O", "2f", 0.5, 0.9491, 0.25], ["O", "4g", 0.1368, 0.0005, 0.7043], ["O", "4g", 0.1405, 0.4776, 0.8605], ["O", "4g", 0.2498, 0.3371, 0.5835], ["O", "4g", 0.2788, 0.1629, 0.0462]], "relaxed_in": "r²SCAN+U (U = 2.4 eV on Ni)", "starting_structure": "a calculated one from the Alexandria database"}, "values": {"filled_shells": {"Ni 3d": {"electrons_per_atom": 7.8, "centre_eV": -4.4, "lower_mark_eV": -6.6, "upper_mark_eV": -1.2}, "Si 3p": {"electrons_per_atom": 0.9, "centre_eV": -4.84, "lower_mark_eV": -7.2, "upper_mark_eV": -2.1}, "O 2p": {"electrons_per_atom": 5.2, "centre_eV": -2.94, "lower_mark_eV": -6.9, "upper_mark_eV": -0.7}}, "shares_within_0.3_eV_of_the_valence_band_top_percent": {"O 2p": 85, "Ni 3d": 12, "Si 3p": 1, "the rest": 1}, "shares_within_0.3_eV_of_the_conduction_band_bottom_percent": {"Ni 3d": 68, "O 2p": 29, "Si 3p": 1, "the rest": 2}, "shares_of_the_highest_filled_state_percent": {"O 2p": 86, "Ni 3d": 12, "Si 3p": 1, "the rest": 1}, "shares_of_the_lowest_empty_state_percent": {"Ni 3d": 70, "O 2p": 27, "Si 3p": 1, "the rest": 2}}, "ground_state": {"method": "r²SCAN+U", "program": "our DFT code", "energy_above_hull_meV_per_atom": 71, "magnetic_order": "antiferromagnetic", "kind_of_order_is_decided_in_this_method": false}, "notes_on_the_results": {"notes": ["The remaining notes are on the crystal's structure and ground state.", "The magnetic order is undecided, since the lowest states are too close to rank with confidence.", "The electrons with a U may settle in several states, and this is the lowest that a search found in this cell."]}, "run_times": {"this_property": ["Our DFT code, r²SCAN+U single point with density of states (32 atoms, 60 k-points, 440-point k-mesh for the density of states, spin-polarised): 4.7 min on 16 vCPUs (Intel Xeon)."]}}